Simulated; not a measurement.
{"formula": "La2Ag4Al5", "space_group": "Immm", "property": "relaxed structure and formation energy", "method": {"name": "r²SCAN", "program": "dft", "known_error": "On alloys and other crystals with few anions or none in our tests, it missed measured formation enthalpies by 0.05 eV per atom and volumes by 1.5% on average. Its competing phases and elements may have used any of our builds. Put on one zero, their energies agreed within 0.13 meV per atom in nine of ten, but about one magnetic run in fifty ended in another state."}, "notes": ["A learned potential took the relaxation's first steps, and DFT finished it. No distortion of lower symmetry was looked for, except any that an order of spins or orbitals brings, so the crystal may be unstable against one.", "The hull is built from a list of measured and predicted phases of these elements, in the same method. Most of those were relaxed by a learned potential and then loosely by DFT, which in a few left the potential's cell as it was.", "In our tests the cohesive energies of 22 transition metals missed by 0.4 eV per atom on average, and a compound carries its elements' errors in proportion.", "The states at the Fermi level are averaged over about 0.1 eV.", "A label such as Al1 counts that element's sites, in the structure's order.", "The formation energy is relative to double hcp La, fcc Ag and fcc Al.", "Our list of phases has no other structure of this formula, so none was compared."], "structure": {"cell": {"a": 5.506, "b": 8.848, "c": 9.576}, "sites": [["La", "4g", 0, 0.236, 0], ["Ag", "8l", 0, 0.2444, 0.3338], ["Al", "2b", 0, 0.5, 0.5], ["Al", "8m", 0.2508, 0, 0.2549]], "relaxed_in": "r²SCAN", "before_relaxation": {"source": "a calculated one from the Alexandria database", "space_group": "Immm", "cell": {"a": 5.562, "b": 8.904, "c": 9.528}, "sites": [["La", "4g", 0, 0.2323, 0], ["Ag", "8l", 0, 0.2441, 0.3361], ["Al", "2b", 0, 0.5, 0.5], ["Al", "8m", 0.2521, 0, 0.2591]]}}, "values": {"formation_energy_eV_per_atom": -0.339, "energy_above_hull_meV_per_atom": 74, "cohesive_energy_eV_per_atom": 3.73, "band_gap_eV": 0.0, "states_at_fermi_level_per_eV_per_atom": 0.27, "unenhanced_sommerfeld_coefficient_mJ_per_K2_per_mol_of_atoms": 0.63, "density_g_per_cm3": 6.01, "volume_Å3_per_atom": 21.21, "magnetic_order": "none", "dimensions_of_bonding": 3, "is_polar": false, "nearest_neighbours_Å": {"Ag–Al": 2.67, "La–Ag": 3.18}, "neighbours": {"La": "6 Ag (4 at 3.18 and 2 at 3.20 Å) and 10 Al (2 at 3.46, 4 at 3.50 and 4 at 3.58 Å)", "Ag": "5 Al (2 at 2.67, 1 at 2.77 and 2 at 2.78 Å), 3 Ag (1 at 3.18 and 2 at 3.19 Å) and 3 La (2 at 3.18 and 1 at 3.20 Å)", "Al1": "4 Ag at 2.77 Å, 4 Al at 2.80 Å and 4 La at 3.46 Å [icosahedron]", "Al2": "4 Ag (2 at 2.67 and 2 at 2.78 Å), 3 Al (1 at 2.74, 1 at 2.76 and 1 at 2.80 Å) and 4 La (2 at 3.50 and 2 at 3.58 Å)"}, "lowest_mixture_of_other_formulas": [{"formula": "La2Ag5Al5", "space_group": "Pmmm", "share_of_atoms": 0.727, "formation_energy_eV_per_atom": -0.394, "structure_is_from": "Alexandria"}, {"formula": "LaAgAl3", "space_group": "Cmcm", "share_of_atoms": 0.227, "formation_energy_eV_per_atom": -0.469, "structure_is_from": "Alexandria"}, {"formula": "LaAgAl", "space_group": "Imm2", "share_of_atoms": 0.045, "formation_energy_eV_per_atom": -0.439, "structure_is_by_analogy": true}], "energy_above_that_mixture_meV_per_atom": 74}, "notes_on_the_results": {"notes": ["No lower state came from starting with parallel or opposed spins."]}, "run_times": {"relaxation_and_ground_state": ["The learned potential PET-MAD, first guess at the structure, which DFT may not use (11 atoms): 21 s on 4 vCPUs (AMD EPYC).", "r²SCAN single point, 9 runs (11 atoms): from 10 s (192 k-points, light settings) to 29 s (160 k-points, spin-polarised, light settings) on 4 vCPUs (AMD EPYC), summing to 2.8 min.", "r²SCAN single point, 4 runs (22 atoms, spin-polarised, light settings): from 16 s (80 k-points) to 22 s (96 k-points) on 16 vCPUs (AMD EPYC), summing to 74 s.", "r²SCAN relaxation (11 atoms, 192 k-points, 5 steps): 7 s on 16 vCPUs (AMD EPYC).", "r²SCAN single point with band energies (11 atoms, 180 k-points, bands at 182 k-points): 13 s on 16 vCPUs (AMD EPYC).", "Together these used 38 vCPU-minutes."]}}